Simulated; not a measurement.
{"formula": "LiAlAs2O7", "space_group": "C2", "property": "band gap", "method": {"name": "HSE06, without phonons or spin–orbit coupling, but for the values that name the coupling", "program": "dft"}, "notes": ["HSE06's band edges were sought on its k-mesh, at points where the ground state's bands lie at or near their edges, and where its own levels pointed to a narrower gap. So a place that symmetry doesn't fix is usually taken from those bands, and is only rough.", "Coordinates of k are in the reciprocal axes of the conventional cell."], "structure": {"cell": {"a": 6.595, "b": 8.008, "c": 4.642, "beta": 104.28}, "sites": [["Li", "2a", 0, 0, 0], ["Al", "2a", 0, 0.3749, 0], ["As", "4c", 0.2142, 0.7175, 0.406], ["O", "2b", 0, 0.8115, 0.5], ["O", "4c", 0.1056, 0.1972, 0.2706], ["O", "4c", 0.1487, 0.5302, 0.2641], ["O", "4c", 0.2459, 0.3583, 0.8418]], "relaxed_in": "r²SCAN", "starting_structure": "a calculated one from the Materials Project"}, "values": {"band_gap_eV": 5.58, "gap_type": "indirect", "valence_top_at": "near k = (0.09, 0, 0.39)", "conduction_bottom_at": "Γ", "least_direct_gap_eV": 5.66, "least_direct_gap_at": "Γ", "band_gap_with_spin_orbit_eV": 5.58}, "ground_state": {"method": "r²SCAN", "program": "dft", "energy_above_hull_meV_per_atom": 0, "band_gap_eV": 4.32, "magnetic_order": "none"}, "notes_on_the_results": {"notes": ["Spin–orbit coupling doesn't change the gap in r²SCAN on this structure, and so is taken not to change HSE06's."], "on_the_method": {"known_error": "In our tests on crystals other than halides to which it gave 4 to 6 eV, HSE06 missed 14 measured band gaps by 0.4 eV on average, nearly always too narrow, and 28 edges of absorption by as much, either way."}}, "run_times": {"this_property": ["HSE06 single point with band energies (11 atoms, 48 k-points, bands at 5 k-points): 10 s on 16 vCPUs (AMD EPYC).", "r²SCAN+SOC single point with band energies (11 atoms, 80 k-points, with a search for the band edges over many further k-points): 17 s on 16 vCPUs (AMD EPYC).", "Together these used 7.2 vCPU-minutes.", "Of these, the runs added for a study of the band edges with spin–orbit coupling (methods run: r²SCAN+SOC) used 4.5 vCPU-minutes.", "A calculation may also rest on runs that weren't added for it."]}}